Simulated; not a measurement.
{"material": "P6₃/mmc Ta₂AlC(0001) on P6₃22 Ni₃N(0001)", "family": "joints between two conductors", "design": {"substrate": "Ni3N", "film": "Ta2AlC", "fit": 1}, "method": "One abrupt interface between two stoichiometric slabs in vacuum, at 0 K, with the film strained to the substrate. Indices are on the axes of each space group's standard setting. Each crystal was relaxed beforehand in r²SCAN+rVV10 in VASP. The learned potential PET-MAD ranked its faces and endings, and with D3 chose the arrangement, and but for magnetic metals and some other magnets set the film's thinning and inner displacements and each slab's far face, which DFT holds as they are. r²SCAN+rVV10 in our DFT code (PAW, 480 eV, dipole correction) relaxed up to 6 Å on each side of the interface, and the same atoms of each slab alone, for up to three pairs of endings. The values are those of the pair with the highest work of separation less the cost of its two cuts, which is the potential's less what the bare slabs gain in DFT.", "check_against_measurements": {"summary": "The works were compared with published values for 30 pairs. The 6 pairs of solid elements, whose values rest on estimated surface energies, were 0.27 J/m² off (root mean square), but the 24 of a metal on a carbide, nitride or boride, mostly measured as liquid drops and then raised by 28% (the median by which the solid metals' calculated surface energies exceed their liquids' measured surface tensions), were 1.3 J/m² too high on average, and their differences hardly beat predicting none (1.15 against 1.26 J/m²). The work functions of 41 faces, nearly all of elements, were 0.31 eV off, and 0.11 eV too low on average. Works between other compounds, and the distance, are unchecked. About a fifth of the library was added after this comparison: most of its magnets, ordered alloys and semimetals, every crystal of over 24 atoms, and those with Pr, Nd or a noble gas.", "properties": {"work of separation": {"bar": "missed, with an error in a change of 1.18 J/m², against a bar of 0.45 and 1.44 for predicting no change", "least_change_taken_as_resolved": "1.45 J/m²"}, "contact potential": {"bar": "missed, with an error in a change of 0.41 eV, against a bar of 0.30 and 0.82 for predicting no change", "least_change_taken_as_resolved": "0.45 eV"}}}, "warnings": ["Nothing tests how far the two crystals would react in time, or whether this interface could be grown. Other faces, endings or oxygen contents can give very different values."], "caution": "Some of these results are doubtful; see the notes after them.", "substrate": {"formula": "Ni3N", "space_group": "P6_322", "lattice_lengths_A": [4.57, 4.57, 4.228], "face": "(0001)", "cells_in_the_ending": 1, "outer_planes_before_relaxing": "N, Ni₃ at 1.1 Å, N at 2.1 Å", "on_the_relaxed_bare_face": "each element's outermost atom lies at a depth of 0.0 Å for N and 0.9 Å for Ni", "bare_work_function_eV": 5.63}, "film": {"formula": "Ta2AlC", "space_group": "P6_3/mmc", "lattice_lengths_A": [3.068, 3.068, 13.912], "face": "(0001)", "cells_in_the_ending": 1, "outer_planes_before_relaxing": "Ta, C at 1.3 Å, Ta at 2.5 Å", "on_the_relaxed_bare_face": "each element's outermost atom lies at a depth of 0.0 Å for Ta, 1.2 Å for C and 4.7 Å for Al", "note": "The lattice lengths are the unstrained crystal's, and the bare levels the strained film's.", "bare_work_function_eV": 5.18}, "fit": "9 cells of Ta₂AlC(0001) on 4 of Ni₃N(0001), with [1-210] along [11-20], in 72.4 Å² and 168 atoms; the film is strained by −0.7% and −0.7% in the plane and +0.9% along its normal", "values": {"work_of_separation_J_per_m2": 5.83, "shortest_distance_across_A": 2.05, "contact_potential_eV": -0.45}, "standard_errors": {}, "definitions": {"work_of_separation_J_per_m2": "The energy to part the interface into two relaxed slabs, with the film still strained.", "shortest_distance_across_A": "The shortest distance between an atom of the substrate and one of the film.", "contact_potential_eV": "The film's work function less the substrate's, on the bare faces that join."}, "search": ["the learned potential PET-MAD, with D3's dispersion, relaxed 64 placings of 4 pairs of endings, and has a work of separation of 6.05 J/m² for this one", "Ni₃N ends, before relaxing and in one cell of its face, in N, Ni₃ at 1.1 Å, N at 2.1 Å", "Ta₂AlC ends, before relaxing and in one cell of its face, in Ta, C at 1.3 Å, Ta at 2.5 Å"], "other_endings": ["in the same DFT with Ni₃N ending in Ni₃, N at 1.1 Å, Ni₃ at 2.1 Å, which ranks 0.18 J/m² behind: contact potential −0.12 eV and work of separation 5.65 J/m², with a bare work function of 5.30 eV for Ni₃N and Ta–Ni nearest across (its joined cell's furthest atom, of Ni, moved 0.30 Å)", "in the same DFT with Ta₂AlC ending in Al, Ta at 2.2 Å, which ranks 1.24 J/m² behind: contact potential −1.33 eV and work of separation 4.67 J/m², with a bare work function of 4.30 eV for Ta₂AlC and Al–N nearest across (its joined cell's furthest atom, of N, moved 1.37 Å; less sure, for a rearranged joined cell and the start of a reaction or of mixing)"], "bonding": "shortest distance across 2.05 Å (Ta–N, the film's atom first); contacts within 1.17 times their covalent radii and 0.7 Å of both atoms' shortest: Ta–N 16.6 per nm² at 2.05–2.14 Å, Ta–Ni 12.4 per nm² at 2.53–2.81 Å", "structure": {"cell_A": [[9.141, 0.0, 0.0], [-4.57, 7.916, 0.0], [0.0, 0.0, 38.4]], "symbols": "Ni Ni Ni N Ni Ni Ni N Ni Ni Ni N Ni Ni Ni N Ni Ni Ni N Ni Ni Ni N Ni Ni Ni N Ni Ni Ni N Ni Ni Ni N Ni Ni Ni N Ni Ni Ni N Ni Ni Ni N Ni Ni Ni N Ni Ni Ni N Ni Ni Ni N Ni Ni Ni N Ni Ni Ni N Ni Ni Ni N Ni Ni Ni N Ni Ni Ni N Ni Ni Ni N Ni Ni Ni N Ni Ni Ni N Ni Ni Ni N Al Ta C Ta Al Ta C Ta Al Ta C Ta Al Ta C Ta Al Ta C Ta Al Ta C Ta Al Ta C Ta Al Ta C Ta Al Ta C Ta Al Ta C Ta Al Ta C Ta Al Ta C Ta Al Ta C Ta Al Ta C Ta Al Ta C Ta Al Ta C Ta Al Ta C Ta Al Ta C Ta", "substrate_atoms": 96, "positions_from_the_learned_potential_A": [[-1.47, 7.86, 6.91], [-1.5, 2.71, 6.9], [0.69, 1.3, 6.9], [2.28, 1.32, 7.73], [8.38, 1.3, 8.92], [1.54, 2.65, 8.92], [1.51, 0.01, 8.92], [-0.0, 2.64, 9.96], [3.07, 0.0, 11.01], [7.6, 2.66, 11.01], [0.75, 1.3, 11.01], [2.29, 1.32, 12.06], [-0.74, 1.29, 13.1], [1.56, 2.67, 13.11], [-3.06, 7.91, 13.11], [0.03, 2.62, 14.16], [-1.46, 7.9, 15.23], [-1.54, 2.68, 15.15], [0.89, 1.32, 15.19], [2.41, 1.29, 16.35], [-0.61, 1.28, 17.03], [1.81, 2.63, 17.47], [1.45, 0.01, 17.32], [-0.79, 2.26, 18.61], [0.81, 3.9, 6.91], [-3.79, 6.67, 6.9], [-1.6, 5.26, 6.9], [-0.0, 5.28, 7.73], [6.1, 5.26, 8.92], [-0.75, 6.6, 8.92], [-0.78, 3.96, 8.92], [-2.29, 6.6, 9.96], [0.79, 3.96, 11.01], [5.32, 6.62, 11.01], [-1.54, 5.25, 11.01], [0.0, 5.28, 12.06], [-3.03, 5.27, 13.11], [-0.76, 6.61, 13.11], [-0.77, 3.95, 13.11], [-2.28, 6.6, 14.19], [0.78, 3.89, 15.28], [-3.83, 6.66, 15.23], [-1.57, 5.23, 15.24], [-0.08, 5.19, 16.35], [6.12, 5.22, 17.32], [-0.72, 6.65, 17.32], [-0.75, 3.83, 17.47], [-2.28, 6.6, 18.42], [3.1, 7.86, 6.91], [3.07, 2.71, 6.9], [5.26, 1.3, 6.9], [6.86, 1.32, 7.73], [3.81, 1.3, 8.92], [6.11, 2.65, 8.92], [6.08, 0.01, 8.92], [4.57, 2.64, 9.96], [7.64, 0.0, 11.01], [3.03, 2.66, 11.01], [5.32, 1.3, 11.01], [6.86, 1.32, 12.06], [3.82, 1.32, 13.11], [6.11, 2.68, 13.1], [1.48, 7.91, 13.1], [4.58, 2.67, 14.16], [3.09, 7.91, 15.15], [3.09, 2.68, 15.28], [5.31, 1.28, 15.15], [6.86, 1.32, 16.2], [3.91, 1.4, 17.47], [6.05, 2.79, 17.03], [1.42, 7.81, 17.04], [5.3, 2.14, 18.61], [5.38, 3.9, 6.91], [0.78, 6.67, 6.9], [2.97, 5.26, 6.9], [4.57, 5.28, 7.73], [1.52, 5.26, 8.92], [3.82, 6.6, 8.92], [3.79, 3.96, 8.92], [2.28, 6.6, 9.96], [5.36, 3.96, 11.01], [0.75, 6.62, 11.01], [3.03, 5.25, 11.01], [4.57, 5.28, 12.06], [1.53, 5.24, 13.11], [3.8, 6.6, 13.11], [3.77, 3.97, 13.11], [2.25, 6.58, 14.16], [5.26, 4.07, 15.19], [0.7, 6.48, 15.19], [2.98, 5.29, 15.28], [4.53, 5.4, 16.34], [1.37, 5.02, 17.48], [3.69, 6.64, 17.47], [3.66, 4.2, 17.47], [2.36, 7.47, 18.61], [-0.76, 7.48, 31.5], [-0.76, 5.72, 29.27], [-2.29, 6.6, 28.0], [-0.76, 7.48, 26.73], [-0.76, 5.72, 24.49], [-0.73, 7.48, 22.27], [-2.28, 6.6, 21.06], [-0.81, 5.71, 19.73], [5.33, 2.2, 31.5], [5.33, 0.44, 29.27], [3.81, 1.32, 28.0], [5.33, 2.2, 26.73], [5.33, 0.44, 24.49], [5.34, 2.2, 22.25], [3.82, 1.32, 21.0], [5.33, 0.39, 19.66], [-2.28, 4.84, 31.5], [6.85, 3.08, 29.27], [5.33, 3.96, 28.0], [-2.29, 4.84, 26.73], [6.85, 3.08, 24.49], [-2.3, 4.82, 22.27], [5.29, 3.98, 20.98], [6.81, 3.11, 19.67], [2.29, 7.48, 31.5], [2.28, 5.72, 29.27], [0.76, 6.6, 28.0], [2.28, 7.48, 26.73], [2.28, 5.72, 24.49], [2.29, 7.49, 22.25], [0.77, 6.55, 20.98], [2.32, 5.72, 19.73], [-0.76, 2.2, 31.5], [8.38, 0.44, 29.27], [6.85, 1.32, 28.0], [-0.76, 2.2, 26.73], [8.38, 0.44, 24.49], [-0.77, 2.2, 22.25], [6.86, 1.32, 20.92], [8.43, 0.47, 19.67], [0.76, 4.84, 31.5], [0.76, 3.08, 29.27], [-0.76, 3.96, 28.0], [0.76, 4.84, 26.73], [0.76, 3.08, 24.49], [0.76, 4.84, 22.27], [-0.77, 3.96, 21.0], [0.75, 3.11, 19.73], [-3.81, 7.48, 31.5], [5.33, 5.72, 29.27], [3.81, 6.6, 28.0], [-3.81, 7.48, 26.73], [5.33, 5.72, 24.49], [-3.82, 7.5, 22.27], [3.82, 6.61, 21.0], [5.36, 5.77, 19.73], [2.29, 2.2, 31.5], [2.28, 0.44, 29.27], [0.76, 1.32, 28.0], [2.28, 2.2, 26.73], [2.28, 0.44, 24.49], [2.29, 2.21, 22.27], [0.8, 1.35, 20.98], [2.32, 0.4, 19.73], [3.81, 4.84, 31.5], [3.81, 3.08, 29.27], [2.28, 3.96, 28.0], [3.81, 4.84, 26.73], [3.81, 3.08, 24.49], [3.81, 4.85, 22.27], [2.29, 3.96, 21.04], [3.79, 3.05, 19.73]], "relaxed_positions_A": [[-1.47, 7.86, 6.91], [-1.5, 2.71, 6.9], [0.69, 1.3, 6.9], [2.28, 1.32, 7.73], [8.38, 1.3, 8.92], [1.54, 2.65, 8.92], [1.51, 0.01, 8.92], [-0.0, 2.64, 9.96], [3.07, 0.0, 11.01], [7.6, 2.66, 11.01], [0.75, 1.3, 11.01], [2.29, 1.32, 12.06], [-0.74, 1.29, 13.11], [1.56, 2.67, 13.11], [-3.06, 7.9, 13.1], [0.03, 2.61, 14.16], [-1.44, 7.91, 15.23], [-1.53, 2.65, 15.17], [0.91, 1.32, 15.17], [2.41, 1.31, 16.33], [-0.55, 1.28, 17.04], [1.91, 2.62, 17.54], [1.52, 0.03, 17.32], [-0.81, 2.27, 18.58], [0.81, 3.9, 6.91], [-3.79, 6.67, 6.9], [-1.6, 5.26, 6.9], [-0.0, 5.28, 7.73], [6.1, 5.26, 8.92], [-0.75, 6.6, 8.92], [-0.78, 3.96, 8.92], [-2.29, 6.6, 9.96], [0.79, 3.96, 11.01], [5.32, 6.62, 11.01], [-1.54, 5.25, 11.01], [0.0, 5.28, 12.06], [-3.03, 5.28, 13.1], [-0.77, 6.61, 13.1], [-0.77, 3.95, 13.12], [-2.28, 6.6, 14.19], [0.77, 3.88, 15.3], [-3.84, 6.68, 15.23], [-1.58, 5.22, 15.23], [-0.08, 5.18, 16.34], [6.08, 5.26, 17.31], [-0.74, 6.6, 17.31], [-0.82, 3.87, 17.51], [-2.29, 6.59, 18.47], [3.1, 7.86, 6.91], [3.07, 2.71, 6.9], [5.26, 1.3, 6.9], [6.86, 1.32, 7.73], [3.81, 1.3, 8.92], [6.11, 2.65, 8.92], [6.08, 0.01, 8.92], [4.57, 2.64, 9.96], [7.64, 0.0, 11.01], [3.03, 2.66, 11.01], [5.32, 1.3, 11.01], [6.86, 1.32, 12.06], [3.81, 1.33, 13.12], [6.11, 2.68, 13.1], [1.48, 7.91, 13.1], [4.58, 2.69, 14.16], [3.05, 7.91, 15.17], [3.12, 2.69, 15.31], [5.33, 1.31, 15.17], [6.86, 1.32, 16.28], [3.92, 1.31, 17.52], [6.03, 2.84, 17.04], [1.38, 7.77, 17.04], [5.29, 2.13, 18.58], [5.38, 3.9, 6.91], [0.78, 6.67, 6.9], [2.97, 5.26, 6.9], [4.57, 5.28, 7.73], [1.52, 5.26, 8.92], [3.82, 6.6, 8.92], [3.79, 3.96, 8.92], [2.28, 6.6, 9.96], [5.36, 3.96, 11.01], [0.75, 6.62, 11.01], [3.03, 5.25, 11.01], [4.57, 5.28, 12.06], [1.53, 5.23, 13.11], [3.8, 6.61, 13.12], [3.76, 3.98, 13.11], [2.24, 6.58, 14.16], [5.26, 4.1, 15.17], [0.68, 6.47, 15.17], [2.97, 5.31, 15.3], [4.52, 5.4, 16.34], [1.32, 4.96, 17.53], [3.76, 6.7, 17.52], [3.63, 4.3, 17.53], [2.37, 7.48, 18.58], [-0.76, 7.47, 31.51], [-0.76, 5.72, 29.28], [-2.29, 6.6, 28.02], [-0.76, 7.48, 26.74], [-0.76, 5.72, 24.5], [-0.74, 7.47, 22.28], [-2.28, 6.59, 21.08], [-0.81, 5.71, 19.73], [5.34, 2.2, 31.51], [5.33, 0.44, 29.28], [3.81, 1.32, 28.02], [5.33, 2.2, 26.74], [5.33, 0.44, 24.5], [5.34, 2.2, 22.25], [3.82, 1.31, 21.01], [5.37, 0.39, 19.68], [-2.28, 4.83, 31.51], [6.85, 3.08, 29.28], [5.33, 3.96, 28.02], [-2.29, 4.84, 26.74], [6.85, 3.08, 24.5], [-2.29, 4.82, 22.28], [5.29, 3.97, 20.98], [6.8, 3.07, 19.68], [2.29, 7.47, 31.51], [2.28, 5.72, 29.28], [0.76, 6.6, 28.02], [2.28, 7.48, 26.74], [2.28, 5.72, 24.5], [2.28, 7.48, 22.25], [0.77, 6.55, 20.98], [2.33, 5.71, 19.73], [-0.76, 2.2, 31.51], [8.38, 0.44, 29.28], [6.85, 1.32, 28.02], [-0.76, 2.2, 26.74], [8.38, 0.44, 24.5], [-0.76, 2.19, 22.26], [6.86, 1.31, 20.97], [8.4, 0.49, 19.68], [0.77, 4.83, 31.51], [0.76, 3.08, 29.28], [-0.76, 3.96, 28.02], [0.76, 4.84, 26.74], [0.76, 3.08, 24.5], [0.77, 4.83, 22.27], [-0.77, 3.95, 21.02], [0.74, 3.12, 19.73], [-3.8, 7.47, 31.51], [5.33, 5.72, 29.28], [3.81, 6.6, 28.02], [-3.81, 7.48, 26.74], [5.33, 5.72, 24.5], [-3.81, 7.49, 22.28], [3.82, 6.6, 21.01], [5.35, 5.76, 19.73], [2.29, 2.2, 31.51], [2.28, 0.44, 29.28], [0.76, 1.32, 28.02], [2.28, 2.2, 26.74], [2.28, 0.44, 24.5], [2.29, 2.2, 22.27], [0.8, 1.34, 20.98], [2.32, 0.4, 19.73], [3.81, 4.83, 31.51], [3.81, 3.08, 29.28], [2.28, 3.96, 28.02], [3.81, 4.84, 26.74], [3.81, 3.08, 24.5], [3.81, 4.84, 22.27], [2.29, 3.96, 21.01], [3.78, 3.04, 19.72]], "largest_force_eV_per_A": 0.069}, "notes_on_the_results": {"warnings": ["The crystals have begun to react or mix, and the values include that. These atoms have lost at least half of their shortest bonds to their own crystal, and are bonded to the other: 3 Ni of Ni₃N (from N to Ta)."]}, "run_times": ["structure search with the learned potential PET-MAD and D3 (168 atoms): 710 s on 16 vCPUs (AMD EPYC).", "r²SCAN+rVV10 relaxation of a slab in our DFT code, 7 runs (72 to 168 atoms): 61 to 741 s each on 16 vCPUs (Intel Xeon).", "r²SCAN+rVV10 single point of a slab in our DFT code, 7 runs (72 to 168 atoms): 124 to 612 s each on 16 vCPUs (Intel Xeon)."]}